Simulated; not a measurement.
{"formula": "LaIr4B4", "space_group": "P4_2/n", "property": "Seebeck coefficient against doping and temperature", "of": {"carriers": "holes"}, "method": {"name": "Boltzmann equation at a constant relaxation time, on r²SCAN's bands with spin–orbit coupling", "program": "The DFT code and BoltzTraP2 26.3.1", "known_error": "In our tests on six undoped semimetals at 300 K, it had the wrong sign in four, and missed the measured coefficients by 9 to 177 μV/K. In later tests with the DFT code on ScAs and WSi₂, whose bands overlap by over 1 eV, it had the right signs, and missed their small coefficients by up to 7 μV/K. Our only test on a doped crystal whose bands overlap by over 0.1 eV in r²SCAN was Cu₃SbSe₄, which is really a semiconductor, and there it missed measured coefficients by up to 340 μV/K."}, "notes": ["Each mass is that of one parabolic band with as many holes and the same conductivity or Seebeck coefficient. Those are of the holes alone, and count the undoped crystal's own among them. The Seebeck mass is null where no such band was found.", "The values without an axis are for grains of all orientations side by side.", "While one sign of carrier conducts, the coefficient depends on how the relaxation time changes with energy, and not on its length. The second set of values has scattering in proportion to the density of states, which in doped crystals missed measurements by more, nearly always falling short, and sometimes had the wrong sign. Among undoped semimetals it had the measured sign in CoSi, NbP, NbAs, TaAs and ScAs, but on r²SCAN's bands not in Fe₂VAl.", "Doping only moves the Fermi level in the static crystal's bands, which is crude at 10²¹ per cm³. Phonon drag and polarons are left out, and whether the crystal can be so doped or so heated isn't calculated.", "The remaining notes are on the crystal's structure and ground state.", "A real form can lie above another if it is made at high pressure or temperature. DFT can also misrank two forms, as r²SCAN puts rutile above anatase, and hcp Co above bcc."], "caution": "Some of these results are doubtful; see the notes after them.", "structure": {"origin_choice": 2, "cell": {"a": 7.717, "c": 3.96}, "sites": [["La", "2a", 0.25, 0.25, 0.25], ["Ir", "8g", 0.0909, 0.6408, 0.1438], ["B", "8g", 0.0296, 0.9082, 0.1445]], "relaxed_in": "r²SCAN", "starting_structure": "a measured one from the Crystallography Open Database"}, "values": {"net_doping_per_cm3": [1e+18, 1e+19, 1e+20, 1e+21], "seebeck_coefficient_microvolt_per_K": {"300 K": [4, 4, 4, -2], "600 K": [8, 8, 8, 8], "900 K": [13, 13, 13, 14]}, "seebeck_coefficient_with_scattering_by_density_of_states_microvolt_per_K": {"300 K": [7, 7, 9, 21], "600 K": [11, 11, 11, 9], "900 K": [6, 6, 6, 1]}, "seebeck_coefficient_by_axis_microvolt_per_K": {"a": {"300 K": [-31, -31, -32, -39], "600 K": [-49, -49, -50, -46], "900 K": [-55, -55, -55, -52]}, "c": {"300 K": [18, 18, 17, 9], "600 K": [31, 30, 30, 24], "900 K": [42, 42, 41, 37]}}, "conductivity_over_relaxation_time_1e18_per_ohm_m_s": {"300 K": [93, 93, 93, 93], "600 K": [91, 91, 92, 94], "900 K": [92, 92, 92, 94]}, "conductivity_over_relaxation_time_by_axis_1e18_per_ohm_m_s": {"a": {"300 K": [38, 38, 37, 29], "600 K": [39, 39, 38, 32], "900 K": [41, 41, 41, 36]}, "c": {"300 K": [200, 200, 210, 220], "600 K": [200, 200, 200, 220], "900 K": [190, 190, 190, 210]}}, "undoped_seebeck_coefficient_microvolt_per_K": {"300 K": 4, "600 K": 8, "900 K": 13}, "undoped_seebeck_coefficient_with_scattering_by_density_of_states_microvolt_per_K": {"300 K": 7, "600 K": 11, "900 K": 6}, "undoped_seebeck_coefficient_by_axis_microvolt_per_K": {"a": {"300 K": -31, "600 K": -49, "900 K": -55}, "c": {"300 K": 18, "600 K": 31, "900 K": 42}}, "undoped_conductivity_over_relaxation_time_1e18_per_ohm_m_s": {"300 K": 93, "600 K": 91, "900 K": 92}, "undoped_conductivity_over_relaxation_time_by_axis_1e18_per_ohm_m_s": {"a": {"300 K": 38, "600 K": 39, "900 K": 41}, "c": {"300 K": 200, "600 K": 200, "900 K": 190}}, "undoped_carriers_of_each_sign_per_cm3": {"300 K": 3.3e+21, "600 K": 3.4e+21, "900 K": 3.5e+21}, "fermi_level_below_the_valence_band_top_eV": {"300 K": [0.53, 0.53, 0.54, 0.58], "600 K": [0.53, 0.53, 0.54, 0.58], "900 K": [0.53, 0.53, 0.53, 0.58]}, "conductivity_mass_in_electron_masses": {"300 K": [1.8, 1.8, 1.9, 2.2], "600 K": [1.9, 1.9, 2.0, 2.2], "900 K": [2.0, 2.0, 2.0, 2.2]}, "seebeck_mass_in_electron_masses": {"300 K": [1.1, 1.1, 0.97, null], "600 K": [1.1, 1.1, 1.1, 1.2], "900 K": [1.3, 1.3, 1.3, 1.3]}, "highest_power_factor_over_relaxation_time_1e10_W_per_m_K2_s": {"300 K": 0.18, "600 K": 0.64, "900 K": 1.9}, "doping_at_that_power_factor_per_cm3": {"300 K": 1e+17, "600 K": 1e+21, "900 K": 1e+21}, "seebeck_coefficient_at_that_power_factor_microvolt_per_K": {"300 K": 4, "600 K": 8, "900 K": 14}, "overlap_of_these_bands_eV": 1.19}, "ground_state": {"method": "r²SCAN", "program": "dft", "energy_above_hull_meV_per_atom": 10, "magnetic_order": "none"}, "notes_on_the_results": {"notes": ["The undoped crystal's own electrons and holes change the coefficient by 10 μV/K or more up to 10²¹ per cm³ at 300 K, up to 10²¹ at 600 K and up to 10²¹ at 900 K, and the second set's often at heavier doping and lower temperature too. Those values, of which some even have their sign reversed, hang on the overlap, and on giving electrons and holes the same relaxation time. r²SCAN can close a real gap. HSE06 gives these bands no gap.", "The bands have an overlap of 1.19 eV, against an overlap of 1.33 eV without spin–orbit coupling. A narrow gap or an overlap can change much with the method, and these results with it. r²SCAN puts empty f bands too low and filled ones too high, so these results would be unreliable if the narrow f bands of La lay near a band edge, which this calculation doesn't tell.", "Within 0.3 eV of their top, the valence bands have maxima at X (2 valleys). Valleys with a barrier of under 15 meV between them count as one.", "BoltzTraP2 interpolated the bands from 705 k-points that symmetry leaves distinct, and misses further points in and around the overlap by about 1 meV.", "If the real crystal has a gap, even HSE06 may leave it too narrow or closed, since the structure was relaxed without one, which can move the bonds that set it.", "The undoped values hang on the overlap, and the coefficient above all on the assumption that electrons and holes have the same relaxation time.", "The highest power factor is sought among the dopings of 10¹⁷ to 10²¹ per cm³ that give the coefficient the carriers' own sign, and leave the Fermi level within 0.5 eV of the overlap. At 300, 600 and 900 K it is still rising at one of those limits. At 300, 600 and 900 K its coefficient is under 100 μV/K in size, so the carriers' own conduction of heat would leave a poor thermoelectric.", "The remaining notes are on the crystal's structure and ground state.", "The crystal lies 10 meV per atom above another structure of this formula, one from our own calculations in space group P-1."]}, "run_times": {"this_property": ["r²SCAN+SOC single point with band energies, 6 runs (18 atoms, 216 k-points): from 32 s (bands at 30 k-points) to 74 s (bands at 130 k-points) on 16 vCPUs (AMD EPYC), summing to 6.2 min.", "BoltzTraP2, band interpolation and Boltzmann transport (18 atoms, 17 bands, 705 irreducible k-points): 22 s on 4 vCPUs (Intel Xeon).", "BoltzTraP2, band interpolation and search for valleys (18 atoms, 17 bands, 705 irreducible k-points): 12 s on 4 vCPUs (Intel Xeon).", "Together these used 1.7 vCPU-hours."]}}